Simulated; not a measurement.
{"formula": "CeMoO4Cl", "space_group": "Pc", "property": "the gap and the moments in HISS, a hybrid with two range separations", "method": {"name": "a middle-range hybrid, starting from the crystal as relaxed in r²SCAN+U (U = 1 eV on Ce and 2.7 eV on Mo)", "program": "dft", "run_in": "HISS", "in_general": "HISS has exact exchange only at middle range (Lucero et al., 2012). Spin–orbit coupling and zero-point motion are left out. Allowing for those, in our tests it usually beat HSE06 in main-group semiconductors above 1.5 eV (tetrahedral ones mostly within 0.3), copper and silver halides, and wide-gap ionic crystals, though there it stays too narrow. Narrower gaps were too wide, and transition-metal oxides' by up to 3 eV. The DFT code gives the levels and the moments, and our own scripts find the band edges among them.", "caveats": ["The authors of HISS fitted its three parameters partly to the band gaps of a small set of solids, and this crystal may have been among them."]}, "notes": ["The DFT code calculated the crystal as relaxed in r²SCAN+U, with no atom moved and in its magnetic order, in HISS, which has exact exchange only at middle range, on PBE: at most 36%, where two electrons are 0.8 Å apart, and none where they meet or are far apart."], "values": {"band_gap_by_HISS_in_eV": 3.88, "excess_of_the_least_direct_gap_over_the_band_gap_by_HISS_in_eV": 0}, "structure": {"cell": {"a": 9.585, "b": 5.846, "c": 7.906, "beta": 90.02}, "sites": [["Ce", "2a", 0, 0.053, 0], ["Ce", "2a", 0.419, 0.4463, 0.2489], ["Mo", "2a", 0.5666, 0.0019, 0.0325], ["Mo", "2a", 0.8526, 0.494, 0.7816], ["O", "2a", 0.4745, 0.2686, 0.5256], ["O", "2a", 0.4811, 0.2619, 0.9672], ["O", "2a", 0.5534, 0.0662, 0.2518], ["O", "2a", 0.6733, 0.5079, 0.2438], ["O", "2a", 0.7459, 0.016, 0.4973], ["O", "2a", 0.8649, 0.4318, 0.0013], ["O", "2a", 0.9391, 0.2311, 0.2757], ["O", "2a", 0.9441, 0.2388, 0.7177], ["Cl", "2a", 0.1876, 0.4852, 0.9961], ["Cl", "2a", 0.2316, 0.0113, 0.2487]], "relaxed_in": "r²SCAN+U (U = 1 eV on Ce and 2.7 eV on Mo)", "starting_structure": "a measured one from the Crystallography Open Database"}, "notes_on_the_results": {"notes": ["Band gap (HISS): 3.88 eV, direct, at Γ. Both edges belong to the majority spin. r²SCAN+U's own gap is 1.29 eV, and direct, at the zone-boundary point k = (0.5, 0, 0). Here k is in the reciprocal axes of the conventional cell.", "Moments in HISS: Ce1 0.96 (0.95 before), Ce2 0.95 (0.95 before) μB, with a net moment of 1.00 μB per formula unit."]}, "run_times": {"this_calculation": ["HISS single point with band energies (28 atoms, 18 k-points, bands at 6 k-points, spin-polarised): 39 min on 16 vCPUs (AMD EPYC)."]}}